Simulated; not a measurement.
{"subject": "Diffusion of one Co adatom on two layers of pseudomorphic Cu on Co(0001)", "series": ["Adatoms on two layers of pseudomorphic Cu on Co(0001), in which the adatom changes", "Co adatoms on Co(0001), with a pseudomorphic cap beneath them, in which the cap changes"], "substrate": "The cell has Co₄₈Cu₃₂ and one adatom, in 10.06 × 10.06 Å at 60°, and is 24.0 Å high. It was cut from the hcp crystal (a = 2.516 Å in RPBE, and r²SCAN+rVV10's c/a of 1.626), with close-packed rows along x, and its lowest 32 atoms are held. The added element's arrangement is a chosen model, begun on the sites that continue the metal's own stacking, and wasn't compared with others, such as mixed, clustered or misfitted ones. In RPBE the slab's moments of over 0.3 μB are all parallel. The clean slab was relaxed in each semilocal method, also from one random shake, which found nothing lower by over 0.02 eV. No other reconstruction was tried, whatever the real face does.", "method": {"RPBE": "Plane-wave PAW in the DFT code, with a cutoff of 420 eV (the middle of a smooth one), 3 × 3 k-points centred on Γ, Gaussian smearing of 0.15 eV extrapolated to zero, and a dipole correction. Spin is collinear, with a free moment. Each site and saddle is converged to 0.03 eV/Å on DFT's own forces, and each saddle's DFT curvature along its path is negative or nearly zero, unless a doubt says otherwise. Forces had an SCF tolerance of 1e-6 eV an atom, which is looser than the default. Each energy had the default, and the program's search for lower electronic states. In a magnetic slab that search keeps the order of the slab's moments.", "r²SCAN+rVV10": "Converged in the same way at its own lattice constant (-2.1%), with a cutoff of 510 eV. Its points began at RPBE's, and it had no search of its own for other sites or paths.", "search": "The learned potential PET-OMat-S v1.0.0, corrected to this case's 13 RPBE points, proposed the structures. From 6 unlike places it found 2 sites and traced 1 path between sites, and 4 exchanges with one surface atom, of which DFT followed the lowest if it came within about 0.6 eV of the hops. Every energy here is DFT's, but which sites a saddle joins, and the stability of each point in other directions, rest on that corrected potential. An exchange that DFT didn't follow can still end far below the adatom's lowest site.", "left_out": "The energies have no zero-point or thermal part, and no spin–orbit coupling. The cell is neutral, and the surface has no defects but those named."}, "known_errors": ["No measurement on a strained, capped, alloyed or partly covered metal was compared. Against 87 measured barriers on flat faces, mostly of metals, r²SCAN+rVV10's median error is 26% (0.08 eV), more often too high than too low, which misses our mark of 20%. Between cases that share an adatom or a substrate and differ by over 0.1 eV, it has the right order in 169 of 186 pairs, with a mean error of 47% of the mean difference. The measurements have errors too, and those of different laboratories sometimes differ severalfold. On the 67 that all three have, the median errors are 25% in r²SCAN+rVV10, 26% in PBEsol and 19% in RPBE.", "Against 26 measured adsorption energies of metal atoms, nearly all on metals, r²SCAN+rVV10's median error is 26% (0.53 eV; always guessing the measured median gives 15%), and it binds too strongly in 21. That misses our mark of 10%.", "A harder search from other starts, begun on another potential, was made for 24 random cases of this sort. It changed none of 31 barriers by over 0.03 eV, and 2 more had a value in only one of the searches. Rearranged structures are only met by chance, and it met one over 0.1 eV below the usual search's lowest in 1 of those cases. In one its lowest site was 1.6 eV (20%) higher.", "In 15 random cases on flat metals, two more layers with a finer k-mesh and more vacuum changed barriers by a mean of 0.01 eV (2% of their mean size) and at most 0.03 eV, and adsorption energies by a mean of 0.04 eV (1% or less of their mean size) and at most 0.14 eV. In 1 case the larger cell gave no barrier. In one more the two cells' lowest sites were unlike structures, 2.8 eV apart.", "In 11 random cases on flat metals, a wider cell changed barriers by a mean of 0.01 eV (3% of their mean size) and at most 0.07 eV, and adsorption energies by a mean of 0.04 eV (1% of their mean size) and at most 0.11 eV. In one more the two cells' lowest sites were unlike structures, 1.1 eV apart."], "meanings": "An adsorption energy is from the clean slab and the free atom, and is negative where the atom binds. A barrier for hopping is the highest saddle on the lowest route that was found from the adatom's lowest site to a copy of it, less that site's energy. A structure counts as rearranged, and not as a site, if an atom of the slab has left its place, or if the adatom lies over 2 Å below where it would touch the slab from above (by covalent radii).", "energies_eV": {"barrier for hopping, in the easiest direction": {"RPBE": 0.015, "r²SCAN+rVV10": 0.017}, "adsorption energy": {"RPBE": -2.356, "r²SCAN+rVV10": -3.088}}, "rates_per_second": {"about": "At 25, 100, 250 and 400 °C, for crossing one copy of that saddle from the site that its barrier counts from, by transition-state theory with no tunnelling or recrossing. Every method takes RPBE's prefactors, which treat the adatom alone, on a held slab, as a quantum harmonic oscillator. The prefactors haven't been checked against measurements, and an error of 0.1 eV in a barrier changes a rate 49-fold at 25 °C and 5.6-fold at 400 °C.", "hopping, in the easiest direction": {"prefactor": "1.9e12, 1.9e12, 1.9e12, 1.9e12 (from vibrations of 2.5, 2.5 and 5.5 THz at the site, and 3.3 and 5.5 THz across the saddle)", "RPBE": "1.1e12, 1.2e12, 1.4e12, 1.5e12", "r²SCAN+rVV10": "9.8e11, 1.1e12, 1.3e12, 1.4e12"}}, "routes_in_RPBE": {"barrier for hopping, in the easiest direction": "Routes of this height span the whole plane. On the corrected potential one of them has 2 moves, of 1.5 and 1.5 Å, and advances by (-1.3, -2.2) Å."}, "sites_and_saddles_in_RPBE": {"lowest site": {"place": "an fcc hollow (above no atom of the second layer)", "nearest_neighbours_A": "3 Cu at 2.41", "height_over_the_clean_slab's_outermost_atom_A": 1.88, "most_displaced_atom_of_the_slab": "Cu, by 0.05 Å", "adatom's_Bader_charge_e": 0.19, "adatom's_Hirshfeld_moment_muB_along_the_top_layer's": -2.04, "change_in_the_work_function_eV": -0.54, "atoms_around_the_adatom_A": "Co 0.00 0.00 0.00; Cu 0.01 1.48 -1.91; Cu -1.28 -0.75 -1.90; Cu 1.29 -0.75 -1.90; Cu -2.50 1.44 -1.83; Cu 2.51 1.44 -1.83; Cu 0.01 -2.90 -1.83"}, "saddle of the hop": {"energy_over_the_lowest_site_eV": 0.015, "place": "a bridge", "nearest_neighbours_A": "2 Cu at 2.37, 1 Cu at 2.72, 1 Cu at 2.74", "height_over_the_clean_slab's_outermost_atom_A": 1.86, "most_displaced_atom_of_the_slab": "Cu, by 0.16 Å", "adatom's_Bader_charge_e": 0.18, "adatom's_Hirshfeld_moment_muB_along_the_top_layer's": -2.07, "change_in_the_work_function_eV": -0.53, "adatom's_rough_share_of_the_motion_along_the_path": 0.98, "atoms_around_the_adatom_A": "Co 0.00 0.00 0.00; Cu -1.32 -0.02 -1.96; Cu 1.32 -0.02 -1.96; Cu 0.00 2.10 -1.72; Cu 0.00 -2.14 -1.71; Cu -2.53 2.17 -1.85; Cu 2.53 2.17 -1.85; Cu -2.53 -2.21 -1.84; Cu 2.53 -2.21 -1.84; Cu 0.00 -0.75 -4.07"}, "other site 1": {"energy_over_the_lowest_site_eV": 0.005, "place": "an hcp hollow (above an atom of the second layer)", "nearest_neighbours_A": "2 Cu at 2.41, 1 Cu at 2.42", "height_over_the_clean_slab's_outermost_atom_A": 1.89, "most_displaced_atom_of_the_slab": "Cu, by 0.05 Å", "adatom's_Bader_charge_e": 0.19, "adatom's_Hirshfeld_moment_muB_along_the_top_layer's": -2.05, "change_in_the_work_function_eV": -0.55, "atoms_around_the_adatom_A": "Co 0.00 0.00 0.00; Cu -1.28 0.73 -1.91; Cu 1.28 0.73 -1.91; Cu 0.00 -1.49 -1.90; Cu 0.00 2.88 -1.84; Cu -2.51 -1.46 -1.84; Cu 2.51 -1.46 -1.84; Cu 0.00 -0.01 -4.10"}}, "clean_surface": {"work_function_eV": {"RPBE": 4.67, "r²SCAN+rVV10": 4.9}, "top_layer's_d_band_centre_from_the_Fermi_level_eV": {"RPBE": {"Cu": -2.49}}, "largest_Hirshfeld_moment_of_an_atom_muB": {"RPBE": 1.75, "r²SCAN+rVV10": 1.82}}, "free_atom": {"moment_muB": {"RPBE": 3.0, "r²SCAN+rVV10": 3.0}}, "run_times": ["r²SCAN+rVV10 relaxation of a bulk metal in the DFT code (2 atoms): 14 s on 8 vCPUs (AMD EPYC).", "r²SCAN+rVV10 relaxation of a clean slab (80 atoms): 447 s on 16 vCPUs (AMD EPYC).", "RPBE relaxation of a bulk metal in the DFT code (2 atoms): 13 s on 8 vCPUs (AMD EPYC).", "RPBE relaxation of a clean slab, 2 runs (80 atoms): 36 to 217 s each on 16 vCPUs (AMD EPYC).", "search for sites and paths on the learned potential PET-OMat-S v1.0.0 (81 atoms): 190 s on 8 vCPUs (AMD EPYC).", "RPBE single points that steer the search in the DFT code, 4 runs (81 atoms): 168 to 512 s each on 16 vCPUs (AMD EPYC 9755, Intel Xeon, Intel Xeon 6975P-C).", "search for sites and paths on the learned potential PET-OMat-S v1.0.0, corrected to the DFT points so far, 3 runs (81 atoms): 63 to 188 s each on 8 vCPUs (AMD EPYC).", "RPBE points that settle a minimum, and its search for lower states, in the DFT code, 2 runs (81 atoms): 421 to 857 s each on 16 vCPUs (Intel Xeon, Intel Xeon 6975P-C).", "RPBE points that settle a saddle, and its search for lower states, in the DFT code (81 atoms): 2,520 s on 16 vCPUs (Intel Xeon 6975P-C).", "RPBE single point of a clean slab, with the search for lower states, in the DFT code (80 atoms): 552 s on 16 vCPUs (Intel Xeon).", "RPBE states of a free atom in the DFT code (1 atoms): 30 s on 8 vCPUs (AMD EPYC).", "RPBE single points for the adatom's vibrations in the DFT code, 2 runs (81 atoms): 885 to 1,581 s each on 16 vCPUs (AMD EPYC 9755, Intel Xeon 6975P-C).", "r²SCAN+rVV10 single point of a clean slab, with the search for lower states, in the DFT code (80 atoms): 523 s on 16 vCPUs (AMD EPYC).", "r²SCAN+rVV10 states of a free atom in the DFT code (1 atoms): 152 s on 8 vCPUs (AMD EPYC).", "r²SCAN+rVV10 points that settle a minimum, and its search for lower states, in the DFT code, 2 runs (81 atoms): 1,753 to 1,951 s each on 16 vCPUs (Intel Xeon).", "r²SCAN+rVV10 points that settle a saddle, and its search for lower states, in the DFT code (81 atoms): 2,190 s on 16 vCPUs (Intel Xeon)."]}